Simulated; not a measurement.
{"formula": "BiCrUO6", "space_group": "P-31c", "property": "Bader charges", "method": {"name": "r²SCAN+U (U = 1 eV on Cr and 1 eV on uranium), with Bader's analysis of the density", "program": "our DFT code", "known_error": "In our tests on over 100 crystals, our DFT code's and VASP's mean charges of an element differed by 0.01 e in the median, and by about 0.3 e at most, in perchlorates, where our DFT code's match a calculation with all the electrons."}, "notes": ["A Bader charge is not an oxidation state: in a salt it's usually smaller, and in an alloy it also counts how the atoms share the space.", "Our own script averages the atoms' charges, and gives any maximum of the density on a bond between two like atoms of a non-metal or metalloid to those atoms.", "The values leave out spin–orbit coupling.", "The remaining notes are on the crystal's structure and ground state.", "In our tests on oxides, the gap in r²SCAN with a U missed measured ones by 0.5 eV on average, and was about as often too wide as too narrow.", "With spin–orbit coupling a gap in r²SCAN+U is usually too narrow, so it needn't be nearer the real one than the gap without.", "r²SCAN+U can choose the wrong magnetic order, or give one to a crystal that really has none."], "structure": {"cell": {"a": 5.375, "c": 9.925}, "sites": [["Bi", "2b", 0, 0, 0], ["Cr", "2c", "1/3", "2/3", 0.25], ["U", "2d", "2/3", "1/3", 0.25], ["O", "12i", 0.0126, 0.3655, 0.1404]], "relaxed_in": "r²SCAN+U (U = 1 eV on Cr and 1 eV on uranium)", "starting_structure": "a calculated one from the Alexandria database"}, "values": {"mean_charges_e": {"Bi": 2.08, "Cr": 1.87, "U": 2.98, "O": -1.16}, "mean_basin_volumes_Å3": {"Bi": 18.0, "Cr": 7.8, "U": 14.3, "O": 14.0}}, "ground_state": {"method": "r²SCAN+U", "program": "our DFT code", "energy_above_hull_meV_per_atom": 40, "magnetic_order": "antiferromagnetic"}, "run_times": {"this_property": ["Our DFT code, r²SCAN+U single point with Bader charges (18 atoms, 196 k-points, spin-polarised): 44 s on 16 vCPUs (Intel Xeon)."]}}